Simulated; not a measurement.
{"material": "amorphous Ta₇₀Si₂₀Ti₁₀ oxide", "family": "optical oxide films and glasses", "design": {"base": "Ta", "second": "Si", "second_percent": 20, "third": "Ti", "third_percent": 10, "fourth": null, "fourth_percent": 0}, "nominal_atomic_percent": {"O": 70.15, "Si": 5.97, "Ta": 20.9, "Ti": 2.99}, "method": "One cell of this glass, which learned potentials quenched from the melt and DFT then relaxed. One cell's values scatter about the glass's. Springs kept the hot anions from pairing. So fast a quench leaves more disorder than a real glass has, and the composition may really crystallise or unmix. VASP then calculated the cells in r²SCAN+rVV10 at one k-point, without spin. A cell counts as relaxed if no force is over 0.15 eV/Å. A learned potential proposes how the ions follow a strain or a field, and directions in which it slides are pinned. That can leave one cell's modulus a fifth too high. The moduli are Voigt's averages, an upper bound. Neighbours are counted within 1.32 times the cation's usual distance to its three nearest anions, and their means are over the cations. The mean bond length averages each kind of bond's median. The formation energy is from the elements' crystals and molecules, whose runs had their own cutoff and k-meshes, with no correction. The electrons' responses are plain r²SCAN's. The spectrum is of independent electrons on a finer mesh, with the empty bands raised by HSE06's shift. Tauc's line is fitted where α is 30,000 to 200,000 per cm, and no gap is given where it ends well below the cells' lowest transitions. The index is at 633 nm, from ε∞ in a finite field, with that spectrum's dispersion.", "check_against_measurements": {"summary": "Against measurements on dense films and bulk glasses of oxides and oxynitrides, this method's mean error, and its root-mean-square error in a change, were: density 1% low and 5% (45 cases); Young's modulus 18% low and 21% (29 cases); index 1% high and 3% (34 cases); dielectric constant κ 3% low and 37% (76 cases); Tauc gap 13% low and 23% (31 cases, and 1 with no value). Over amorphous materials of all sorts, they were 1% high and 2% for 50 bond lengths, and 1% high and 13% for 53 coordination numbers. No formation energy or thermal conductivity was compared.", "properties": {"density": {"bar": "met", "least_change_taken_as_resolved": "12%"}, "Young's modulus": {"bar": "missed, with an error in a change of 21% (23% among films), against a bar of 11% and 64% for predicting no change", "least_change_taken_as_resolved": "26%"}, "refractive index": {"bar": "missed, with an error in a change of 4.1% among films, against a bar of 3.5% and 19% for predicting no change", "least_change_taken_as_resolved": "7%"}, "dielectric constant κ": {"bar": "missed, with an error in a change of 37% (45% among films), against a bar of 15% and 90% for predicting no change", "least_change_taken_as_resolved": "57%"}, "Tauc gap": {"bar": "missed, with an error in a change of 23%, against a bar of 9% and 39% for predicting no change", "least_change_taken_as_resolved": "26%"}, "mean bond length": {"bar": "missed, with an error in a change of 2.7% among films, against a bar of 2% and 22% for predicting no change", "least_change_taken_as_resolved": "4%"}, "mean coordination number": {"bar": "missed, with an error in a change of 13% (15% among films), against a bar of 10% and 69% for predicting no change", "least_change_taken_as_resolved": "17%"}}}, "atoms_in_the_cell": {"O": 73, "Si": 6, "Ta": 22, "Ti": 3}, "density_g_per_cm3": 6.114, "youngs_modulus_gpa": 79.282, "mean_coordination": 5.161, "mean_bond_length_angstrom": 1.889, "formation_energy_ev_per_atom": -3.02, "static_dielectric_constant": 15.524, "refractive_index": 1.983, "tauc_gap_ev": 4.695, "bulk_modulus_gpa": 62.525, "shear_modulus_gpa": 30.761, "electronic_dielectric_constant": 3.786, "hse06_gap_between_levels_at_gamma_ev": 4.904, "failures": [], "structure_from_the_learned_potential": {"cubic_cell_side_angstrom": 11.443, "positions_angstrom": {"O": [[0.123, 4.923, 3.625], [6.415, 4.977, 7.6], [8.69, 9.062, 9.353], [5.636, 0.308, 11.195], [10.714, 2.472, 9.35], [6.207, 5.158, 10.502], [0.127, 9.409, 0.994], [8.86, 5.375, 8.985], [0.679, 4.599, 10.145], [10.297, 7.697, 10.918], [5.817, 9.117, 10.891], [3.758, 4.745, 0.261], [8.097, 9.469, 4.857], [8.785, 10.491, 7.205], [10.118, 3.03, 0.511], [2.818, 9.27, 2.95], [2.059, 8.506, 9.08], [4.204, 10.394, 9.446], [7.921, 0.376, 3.567], [0.82, 7.583, 2.65], [6.99, 9.711, 2.281], [9.661, 6.654, 4.112], [4.857, 8.208, 8.017], [3.061, 2.312, 10.9], [9.047, 4.792, 6.252], [3.013, 4.075, 5.845], [7.202, 7.102, 2.586], [3.656, 10.078, 6.504], [1.959, 6.25, 4.577], [5.263, 6.833, 0.916], [0.065, 6.638, 6.326], [5.486, 8.921, 4.962], [11.014, 0.617, 0.055], [1.779, 2.777, 8.582], [5.565, 2.699, 9.729], [4.956, 10.91, 3.018], [2.415, 7.878, 6.496], [10.1, 2.247, 3.115], [8.864, 4.512, 2.488], [4.66, 6.341, 5.88], [1.539, 7.071, 0.207], [10.834, 5.468, 1.013], [8.371, 2.298, 5.087], [10.002, 11.055, 2.432], [11.356, 6.766, 8.828], [10.368, 0.582, 5.075], [11.254, 4.323, 7.664], [7.821, 2.932, 7.86], [10.967, 8.748, 4.806], [7.983, 2.952, 10.493], [4.177, 6.69, 10.004], [3.928, 4.36, 8.39], [4.031, 1.357, 7.841], [8.8, 9.808, 0.364], [1.712, 0.489, 6.497], [9.037, 0.297, 9.532], [6.741, 10.798, 8.943], [7.012, 4.978, 4.752], [5.622, 0.143, 5.482], [8.063, 1.062, 0.67], [1.198, 3.327, 1.601], [5.415, 2.858, 1.145], [11.224, 9.343, 7.305], [3.329, 8.78, 0.169], [5.593, 3.159, 5.974], [3.073, 0.789, 4.497], [3.331, 1.493, 1.961], [7.817, 7.464, 11.405], [2.097, 10.804, 1.133], [1.019, 2.739, 4.729], [9.111, 7.524, 6.851], [1.067, 0.063, 3.273], [3.272, 4.161, 2.976]], "Si": [[8.936, 8.511, 10.847], [8.333, 10.528, 8.742], [5.666, 10.542, 10.118], [9.213, 1.287, 4.102], [4.851, 5.802, 11.17], [0.414, 3.548, 8.94]], "Ta": [[10.046, 5.794, 7.438], [3.781, 8.538, 9.824], [1.86, 8.721, 1.39], [3.849, 0.385, 6.217], [3.08, 3.196, 1.225], [0.895, 7.962, 7.644], [10.716, 3.805, 2.064], [6.448, 10.366, 4.175], [3.132, 11.233, 2.768], [7.514, 3.563, 6.115], [7.314, 4.312, 9.198], [4.287, 8.186, 6.308], [6.402, 2.02, 11.361], [9.684, 1.668, 10.677], [8.116, 5.828, 3.518], [3.603, 2.645, 9.149], [9.518, 9.129, 6.043], [0.086, 6.264, 10.937], [0.141, 6.975, 4.223], [1.992, 4.418, 4.274], [4.642, 4.643, 6.661], [0.822, 0.94, 4.962]], "Ti": [[0.159, 11.121, 1.482], [6.557, 8.078, 1.066], [8.367, 10.942, 1.712]]}}, "structure_relaxed_by_dft": {"cubic_cell_side_angstrom": 11.404, "positions_angstrom": {"O": [[11.401, 4.875, 3.702], [6.371, 4.938, 7.557], [8.661, 9.066, 9.305], [5.646, 0.398, 11.06], [10.674, 2.428, 9.284], [6.229, 5.206, 10.526], [0.071, 9.313, 1.072], [8.839, 5.383, 8.944], [0.657, 4.563, 10.079], [10.246, 7.674, 10.886], [5.805, 9.153, 10.874], [3.799, 4.805, 0.333], [8.066, 9.447, 4.804], [8.756, 10.494, 7.145], [10.366, 2.865, 0.57], [2.827, 9.212, 2.946], [2.022, 8.455, 9.005], [4.151, 10.379, 9.412], [7.867, 0.387, 3.559], [0.84, 7.471, 2.62], [6.953, 9.706, 2.266], [9.597, 6.634, 4.091], [4.808, 8.152, 7.963], [3.072, 2.429, 10.911], [8.982, 4.776, 6.206], [2.993, 3.957, 5.707], [7.18, 7.088, 2.579], [3.705, 10.062, 6.534], [1.967, 6.084, 4.454], [5.228, 6.916, 0.95], [0.09, 6.584, 6.274], [5.458, 8.89, 4.924], [10.915, 0.432, 11.356], [1.778, 2.742, 8.539], [5.599, 2.818, 9.71], [4.936, 10.909, 3.004], [2.352, 7.925, 6.328], [10.032, 2.249, 3.168], [8.796, 4.485, 2.427], [4.592, 6.299, 5.824], [1.524, 7.024, 0.169], [10.793, 5.406, 0.986], [8.367, 2.211, 5.169], [9.95, 11.056, 2.45], [11.296, 6.757, 8.76], [10.334, 0.458, 5.061], [11.203, 4.302, 7.598], [7.795, 2.909, 7.893], [10.969, 8.696, 4.767], [8.021, 3.025, 10.534], [4.179, 6.681, 9.968], [3.87, 4.378, 8.304], [4.074, 1.346, 7.907], [8.742, 9.772, 0.371], [1.75, 0.497, 6.547], [8.888, 0.346, 9.5], [6.663, 10.719, 8.814], [6.942, 4.913, 4.737], [5.609, 0.158, 5.475], [8.048, 1.106, 0.694], [1.376, 3.532, 2.032], [5.401, 2.874, 1.195], [11.19, 9.369, 7.251], [3.285, 8.746, 0.131], [5.567, 3.059, 5.974], [3.031, 0.744, 4.503], [3.311, 1.45, 1.911], [7.755, 7.444, 11.331], [2.046, 10.723, 1.117], [0.96, 2.678, 4.746], [9.11, 7.533, 6.805], [1.049, 0.061, 3.246], [3.592, 4.068, 3.077]], "Si": [[8.884, 8.487, 10.791], [8.269, 10.515, 8.67], [5.631, 10.536, 10.043], [9.189, 1.236, 4.131], [4.872, 5.863, 11.168], [0.4, 3.516, 8.866]], "Ta": [[9.99, 5.783, 7.394], [3.741, 8.515, 9.74], [1.844, 8.655, 1.39], [3.832, 0.412, 6.257], [3.259, 3.247, 1.342], [0.876, 7.958, 7.549], [10.629, 3.825, 2.135], [6.405, 10.369, 4.172], [3.093, 11.181, 2.758], [7.473, 3.508, 6.13], [7.258, 4.333, 9.164], [4.248, 8.149, 6.241], [6.419, 2.084, 11.333], [9.658, 1.658, 10.644], [8.051, 5.795, 3.515], [3.585, 2.688, 9.142], [9.506, 9.142, 5.973], [0.062, 6.231, 10.859], [0.143, 6.892, 4.213], [1.977, 4.269, 4.063], [4.562, 4.572, 6.548], [0.839, 0.882, 4.983]], "Ti": [[0.128, 11.044, 1.452], [6.555, 8.126, 1.068], [8.331, 10.927, 1.704]]}}, "run_times": ["melt and quench on the learned potential PET-MAD-S 1.6 (with VASP's single points, to correct its pressure), 6 runs (97 to 104 atoms): 7,123 to 11,024 s each on 4 vCPUs (AMD EPYC).", "r²SCAN+rVV10 relaxation in VASP, 6 runs (97 to 104 atoms): 714 to 3,925 s each on 16 vCPUs (AMD EPYC).", "r²SCAN response to a field in VASP, 4 runs (97 to 104 atoms): 2,744 to 3,078 s each on 16 vCPUs (AMD EPYC).", "r²SCAN response to a field in VASP (again, by damped steps, as the Born charges had missed their sum rule), 2 runs (97 atoms): 3,798 to 6,361 s each on 16 vCPUs (AMD EPYC).", "r²SCAN+rVV10 force constants in VASP, 4 runs (97 to 104 atoms): 510 to 1,220 s each on 16 vCPUs (AMD EPYC, Intel Xeon).", "r²SCAN+rVV10 elastic constants in VASP, 6 runs (97 to 104 atoms): 1,099 to 1,867 s each on 16 vCPUs (AMD EPYC).", "HSE06 levels in VASP, 4 runs (97 to 104 atoms): 201 to 506 s each on 16 vCPUs (AMD EPYC, Intel Xeon).", "r²SCAN optical spectrum in VASP, 4 runs (97 to 104 atoms): 913 to 1,314 s each on 16 vCPUs (AMD EPYC)."]}